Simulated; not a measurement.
{"formula": "GdMgNi4", "space_group": "F-43m", "property": "magnetic moments under pressure", "method": {"name": "r²SCAN, from cells of slightly less and more volume with the shape and atoms relaxed, at 0 K", "program": "dft", "known_error": "In our tests of r²SCAN on three strongly magnetic metals, the net moment's fall with pressure was within 12% of the measured one in two of them, but three times too small in YFe₂, and in 29 crystals whose d ln m/d ln V was 1 or more, another meta-GGA found no magnetic order in half, and typically differed by a factor of two in the rest."}, "notes": ["The remaining notes are on the crystal's structure and ground state.", "r²SCAN can choose the wrong magnetic order in a metal."], "values": {"log_moment_slope_with_log_volume": 0.38, "hydrostatic_bulk_modulus_GPa": 131}, "structure": {"cell": {"a": 6.965}, "sites": [["Gd", "4a", 0, 0, 0], ["Mg", "4c", 0.25, 0.25, 0.25], ["Ni", "16e", 0.6235, 0.6235, 0.6235]], "relaxed_in": "r²SCAN", "starting_structure": "a calculated one from the Materials Project"}, "ground_state": {"method": "r²SCAN", "program": "dft", "energy_above_hull_meV_per_atom": 0, "magnetic_order": "ferrimagnetic"}, "notes_on_the_results": {"notes": ["With 2% less and more volume (steps of 0.02 in ln V), and the shape and atoms relaxed, in the same magnetic order, the pressure changes by +2.73 and −2.50 GPa, which is a bulk modulus of 131 GPa.", "The integral of the spin density's size, which is 1.44 μB per atom, changes by −0.76% when squeezed and by +0.76% when stretched, so d ln m/d ln V is 0.38. The net moment changes by +0.016 and −0.015 μB per formula unit."]}, "run_times": {"this_property": ["r²SCAN relaxation in a fixed cell, 3 runs (6 atoms, 1,024 k-points, spin-polarised, 3 steps): 13 to 16 s each on 16 vCPUs (AMD EPYC), summing to 43 s."]}}